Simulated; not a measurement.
{"subject": "A step of wet etching: the Si–Ge bond of Si(OSiH₃)₂(GeH₃)–GeH₃, attacked in water by peracetic acid, as an oxidant, with 3 further water molecules", "context": "The cluster is a free molecule that stands for one site of SiGe under its native oxide, with no lattice to hold it. The etchant is met in mixtures of HF, H₂O₂ and acetic acid. Clusters and etchants are crossed systematically, so this needn't be a workable etch, and one step's rate isn't a film's etch rate.", "cluster_smiles": "[SiH3]O[Si:1]([GeH3])(O[SiH3])[GeH3:2]", "etchant_smiles": "[OH:3][O:4]C(C)=O", "numbered_atoms": "1 is the centre, 2 leaves it, and 3 or an atom like it attacks, and parts from 4. Protons on N, O, S and halogens are free to move, so the names are of the starting forms.", "total_charge": 0, "method": {"search": "A learned potential (OrbMol-v2), with a correction for the solvent that we fitted to DFT, searched at random for the complexes, intermediates and saddles, with protons passing directly or by way of the other molecules. It kept only paths on which the named etchant breaks the named bond, though a water may bind the centre too, and which leave the cluster's other bonds whole. So an attack by another of the molecules, on another bond or on a capping group may be faster. Most of that search ran on a quicker network that we taught to copy the potential, which then refined the lowest. All structures are closed shells, so no path by way of radicals, or of the solid's own electrons and holes, was searched.", "structures_and_vibrations": "B3LYP-D4 in PySCF, in a C-PCM continuum of water with SMD's radii (but at least 2 Å for metals), then converged the lowest candidates, followed each saddle downhill to both its ends by relaxations in short steps, and gave the vibrations, by differences of its forces. Its basis is def2-SVP on H to F, and def2-TZVP on heavier atoms without the main groups' f functions, with diffuse functions on N, chalcogens and halogens. Every structure, vibration and energy here is from DFT or beyond. ", "energies": "Final energies are single points by PySCF, in the def2-TZVPD basis with density fitting, in SMD's continuum of water at 25 °C, with SMD18's radii for Br and I and at least 2 Å for each metal. Elements past Kr have def2's scalar-relativistic core potentials, and there is no other relativity, no spin–orbit coupling and no counterpoise correction. The second continuum is C-PCM, with 1.2 times the van der Waals radii (1.32 Å for H, and at least 2.4 Å for metals) and no surface tensions. The values in a vacuum are on the same structures. There most ions with two or more negative charges don't bind their last electrons, which only the basis holds in. CCSD(T) is a composite estimate of its basis limit in a vacuum, with ωB97M-V's solvation energy added: Hartree–Fock in quadruple zeta, MP2's correlation extrapolated from triple and quadruple zeta (both by PySCF), and Psi4's DLPNO-CCSD(T) less its local MP2 in triple zeta, with its normal cut-offs, but for a tight one on pairs and looser ones on triples. The bases are jun-cc-pV(n+d)Z for H, B to F and Al to Cl, cc-pwCVnZ for the d block, and aug-cc-pwCVnZ less its highest diffuse shell for the heavier p block, with core potentials from Cu on. The d block's outer cores and the heavier p block's d shells are correlated, and other cores are frozen. On 14 small reactions of ours, the local approximation was 0.014 eV (0.6% of their mean size) from canonical CCSD(T) on average, and at most 0.04 eV (3%), and bound every complex a little too weakly.", "charges_and_bond_orders": "Charges, Wiberg's bond orders (both in intrinsic atomic orbitals) and frontier levels are ωB97M-V's in SMD. Atoms are numbered by their lines in that point's own structure, and angles are in degrees.", "free_energies": "A free energy adds to each method's energy the zero-point and thermal terms of a rigid rotor and harmonic oscillator, with Grimme's free-rotor entropy for soft modes, at 1 mol/L. Each state is the lowest arrangement that was found for it, with no symmetry number or entropy of conformers, so values are for one bond. Changes of conformer and of hydrogen bonds, the moves of protons away from an intermediate's centre or within the reactants' and products' complexes, and a metal's uptake of water are all taken to be fast.", "barriers_and_rates": "The barrier is the largest rise in free energy along the path, from the separate reactants, their complex, or any intermediate that is reached before that rise's top. B3LYP-D4, with estimated thermal terms, judges which minima off the path are so reached. But where such a minimum seemed deep enough to raise the barrier, and its way in lay within about 30 kJ/mol of that top, ωB97M-V at 25 °C settles it for all methods. Every method's barrier is along the path that is lowest by ωB97M-V, which needn't be its own lowest. Rates are Eyring's, with no tunnelling or recrossing. The continuum is that of pure water at 25 °C at every temperature, which is a rough stand-in for a hot or concentrated bath, and its own entropy is counted in the energy. Bringing molecules together costs a gas's entropy here, so a barrier from the separate reactants probably grows too fast with temperature, by roughly 15 kJ/mol in 100 K, and these rates give no reliable activation energy."}, "known_errors": "These calculations missed their check against measurements, in every method. On 31 measured rates of molecules in water, ωB97M-V's barriers are 13 kJ/mol (17%) off on average, which is over a hundredfold in rate. It orders 49 of 53 clearly different pairs of molecules' rates rightly, but its differences are about as far off as the measured ones are large. Against 19 etch rates of Si, Ge and their compounds, each taken as one site's barrier, it's 27 kJ/mol (30%) off, and orders only 16 of 21 clear pairs rightly, so it doesn't predict selectivities. Its 22 activation energies are 30 kJ/mol (51%) too low on average. No molecule tested an oxidation, fluoride's attack on Si, or any bond of Si or Ge but Si–O, and nothing tested HfO₂, ZrO₂, a low-k film or any III–V compound but AlN. For bonds of Ge, ωB97M-V rightly makes SiGe slower than Si in TMAH, but with a barrier 40 kJ/mol (46%) too high. That of Ge in H₂O₂ is 57 (83%) too high, which wrongly makes it slower than Si there, though it really etches far faster. In our oxidations by peroxides, ωB97M-V is on average 14 kJ/mol (about 12% of the barrier) above CCSD(T) at 100 highest saddles whose O–O is over 1.7 Å, by up to 49, but on average level with it at 292 shorter ones. So a barrier with a long O–O is probably too high, and its choice between two mechanisms with unlike O–O lengths is unreliable. The products' complex is the lowest oxidised form that was found, which may lie further steps beyond the last saddle. In our own tests, three new searches in place of the one, with an earlier and less thorough way of following them up, moved 102 barriers by 4 kJ/mol (6%) on average, 13 of them by over 10, and by at most 26. Converging and vibrating the structures again in a triple-zeta basis on every atom moved 21 smaller cases' barriers by 1.2 kJ/mol (1.4%) on average, and by at most 4. The forces leave out the grid's response. Adding it, on a finer grid, moved 34 structures' free energies by 0.3 kJ/mol on average (0.4% of a typical barrier), and by at most 3.", "separate_reactants": {"about": "The zero of every level is the cluster alone at 1 mol/L, and the etchant together with its waters at 1 mol/L, each in the continuum.", "cluster": {"centre": "Si3", "centre's_charge": 1.13, "centre's_neighbours": [{"atoms": "Si3–Ge5", "group": "GeH₃, which leaves", "length_ang": 2.393, "bond_order": 0.92, "charge": 0.18}, {"atoms": "Si3–O2", "group": "O(Si)", "length_ang": 1.647, "bond_order": 0.73, "charge": -1.0, "hydrogen_bonds_accepted": 0, "angle_from_the_leaving_atom": 110}, {"atoms": "Si3–Ge4", "group": "GeH₃", "length_ang": 2.393, "bond_order": 0.92, "charge": 0.18, "angle_from_the_leaving_atom": 115}, {"atoms": "Si3–O6", "group": "O(Si)", "length_ang": 1.648, "bond_order": 0.73, "charge": -1.0, "hydrogen_bonds_accepted": 0, "angle_from_the_leaving_atom": 107}], "highest_filled_eV": -8.925, "lowest_empty_eV": 0.889}, "etchant_with_its_waters": {"molecules": "C₂H₄O₃ + 3 H₂O", "highest_filled_eV": -11.032}}, "mechanism": "oxidation in several steps", "lowest_path_found": [{"point": "the reactants' complex", "molecules": "Ge₂Si₃H₁₂O₂ + C₂H₄O₃ + 3 H₂O", "free_energy_at_25_C_kJ_per_mol": {"ωB97M-V": 24.6, "PBE0-D3(BJ)": 24.6, "r²SCAN-D4": 24.2, "LC-ωPBE-D3(BJ)": 23.5, "ωB97M-V in C-PCM": 34.2}, "energy_without_thermal_terms_by_ωB97M-V_kJ_per_mol": -39.2, "centre": "Si3", "centre's_charge": 1.12, "centre's_neighbours": [{"atoms": "Si3–Ge7", "group": "GeH₃, which leaves", "length_ang": 2.391, "bond_order": 0.92, "charge": 0.18}, {"atoms": "Si3–O2", "group": "O(Si)", "length_ang": 1.658, "bond_order": 0.71, "charge": -0.99, "hydrogen_bonds_accepted": 1, "angle_from_the_leaving_atom": 107}, {"atoms": "Si3–Ge4", "group": "GeH₃", "length_ang": 2.4, "bond_order": 0.91, "charge": 0.16, "angle_from_the_leaving_atom": 114}, {"atoms": "Si3–O5", "group": "O(Si)", "length_ang": 1.644, "bond_order": 0.73, "charge": -1.0, "hydrogen_bonds_accepted": 0, "angle_from_the_leaving_atom": 109}]}, {"point": "saddle 1", "what": "Between the two ends of its descents, Si3–O8 forms and H28 moves from O8 to O13.", "unstable_mode_per_cm": "183i", "that_mode_mostly_changes": ["O8–H28", "O13–H28", "Si3–O8"], "free_energy_at_25_C_kJ_per_mol": {"ωB97M-V": 60.7, "PBE0-D3(BJ)": 63.7, "r²SCAN-D4": 55.8, "LC-ωPBE-D3(BJ)": 61.7, "ωB97M-V in C-PCM": 80.7}, "energy_without_thermal_terms_by_ωB97M-V_kJ_per_mol": -2.6, "note": "By ωB97M-V, with the thermal terms, it lies under a neighbouring minimum, and so is no barrier from that side.", "centre": "Si3", "centre's_charge": 1.09, "centre's_neighbours": [{"atoms": "Si3–Ge7", "group": "GeH₃, which leaves", "length_ang": 2.396, "bond_order": 0.91, "charge": 0.18}, {"atoms": "Si3–O2", "group": "O(Si)", "length_ang": 1.713, "bond_order": 0.6, "charge": -1.03, "hydrogen_bonds_accepted": 0, "angle_from_the_leaving_atom": 96}, {"atoms": "Si3–Ge4", "group": "GeH₃", "length_ang": 2.393, "bond_order": 0.92, "charge": 0.19, "angle_from_the_leaving_atom": 122}, {"atoms": "Si3–O5", "group": "O(Si)", "length_ang": 1.683, "bond_order": 0.68, "charge": -0.98, "hydrogen_bonds_accepted": 1, "angle_from_the_leaving_atom": 116}, {"atoms": "Si3–O8", "group": "O(O)", "length_ang": 2.214, "bond_order": 0.24, "charge": -0.47, "hydrogen_bonds_accepted": 1, "angle_from_the_leaving_atom": 81}], "other_changing_bonds": [{"atoms": "O8–H28", "length_ang": 1.33, "bond_order": 0.32}, {"atoms": "O13–H28", "length_ang": 1.117, "bond_order": 0.52}]}, {"point": "intermediate 1", "what": "an adduct", "molecules": "Ge₂Si₃C₂H₁₅O₅⁻ + H₃O⁺ + 2 H₂O", "free_energy_at_25_C_kJ_per_mol": {"ωB97M-V": 61.3, "PBE0-D3(BJ)": 64.0, "r²SCAN-D4": 54.1, "LC-ωPBE-D3(BJ)": 64.1, "ωB97M-V in C-PCM": 83.5}, "energy_without_thermal_terms_by_ωB97M-V_kJ_per_mol": -6.8, "centre": "Si3", "centre's_charge": 1.12, "centre's_neighbours": [{"atoms": "Si3–Ge7", "group": "GeH₃, which leaves", "length_ang": 2.41, "bond_order": 0.88, "charge": 0.16}, {"atoms": "Si3–O2", "group": "O(Si)", "length_ang": 1.744, "bond_order": 0.56, "charge": -1.04, "hydrogen_bonds_accepted": 0, "angle_from_the_leaving_atom": 91}, {"atoms": "Si3–Ge4", "group": "GeH₃", "length_ang": 2.397, "bond_order": 0.9, "charge": 0.16, "angle_from_the_leaving_atom": 124}, {"atoms": "Si3–O5", "group": "O(Si)", "length_ang": 1.699, "bond_order": 0.65, "charge": -0.98, "hydrogen_bonds_accepted": 1, "angle_from_the_leaving_atom": 118}, {"atoms": "Si3–O8", "group": "O(O)", "length_ang": 1.952, "bond_order": 0.38, "charge": -0.49, "hydrogen_bonds_accepted": 1, "angle_from_the_leaving_atom": 83}], "imaginary_modes_counted_as_real_per_cm": ["39i"]}, {"point": "saddle 2", "what": "Between the two ends of its descents, Ge7–O8 forms, Si3–Ge7 breaks, O8–O9 breaks, H32 moves from O14 to O13 and H33 moves from O13 to O12.", "unstable_mode_per_cm": "419i", "that_mode_mostly_changes": ["O8–O9", "Ge7–O8"], "free_energy_at_25_C_kJ_per_mol": {"ωB97M-V": 79.4, "PBE0-D3(BJ)": 73.2, "r²SCAN-D4": 44.0, "LC-ωPBE-D3(BJ)": 94.4, "ωB97M-V in C-PCM": 95.6}, "energy_without_thermal_terms_by_ωB97M-V_kJ_per_mol": 14.3, "centre": "Si3", "centre's_charge": 1.23, "centre's_neighbours": [{"atoms": "Si3–Ge7", "group": "GeH₃, which leaves", "length_ang": 2.481, "bond_order": 0.72, "charge": 0.16}, {"atoms": "Si3–O2", "group": "O(Si)", "length_ang": 1.674, "bond_order": 0.67, "charge": -1.0, "hydrogen_bonds_accepted": 0, "angle_from_the_leaving_atom": 116}, {"atoms": "Si3–Ge4", "group": "GeH₃", "length_ang": 2.409, "bond_order": 0.87, "charge": 0.12, "angle_from_the_leaving_atom": 135}, {"atoms": "Si3–O5", "group": "O(Si)", "length_ang": 1.766, "bond_order": 0.51, "charge": -1.01, "hydrogen_bonds_accepted": 1, "angle_from_the_leaving_atom": 87}, {"atoms": "Si3–O8", "group": "O(O)", "length_ang": 1.767, "bond_order": 0.56, "charge": -0.54, "hydrogen_bonds_accepted": 0, "angle_from_the_leaving_atom": 74}], "other_changing_bonds": [{"atoms": "Ge7–O8", "length_ang": 2.609, "bond_order": 0.14}, {"atoms": "O8–O9", "length_ang": 1.598, "bond_order": 0.77}, {"atoms": "O13–H32", "length_ang": 1.467, "bond_order": 0.22}, {"atoms": "O14–H32", "length_ang": 1.049, "bond_order": 0.61}]}, {"point": "the products' complex", "molecules": "Ge₂Si₃H₁₂O₃ + C₂H₄O₂ + 3 H₂O", "free_energy_at_25_C_kJ_per_mol": {"ωB97M-V": -454.2, "PBE0-D3(BJ)": -433.0, "r²SCAN-D4": -440.5, "LC-ωPBE-D3(BJ)": -449.9, "ωB97M-V in C-PCM": -440.8}, "energy_without_thermal_terms_by_ωB97M-V_kJ_per_mol": -528.5, "centre": "Si3", "centre's_charge": 1.55, "centre's_neighbours": [{"atoms": "Si3–Ge7", "group": "GeH₃(O), which leaves", "length_ang": 3.203, "bond_order": 0, "charge": 0.82}, {"atoms": "Si3–O2", "group": "O(Si)", "length_ang": 1.649, "bond_order": 0.7, "charge": -1.0, "hydrogen_bonds_accepted": 1}, {"atoms": "Si3–Ge4", "group": "GeH₃", "length_ang": 2.38, "bond_order": 0.88, "charge": 0.14}, {"atoms": "Si3–O5", "group": "O(Si)", "length_ang": 1.632, "bond_order": 0.73, "charge": -1.0, "hydrogen_bonds_accepted": 0}, {"atoms": "Si3–O8", "group": "O(Ge)", "length_ang": 1.627, "bond_order": 0.78, "charge": -0.95, "hydrogen_bonds_accepted": 1}]}], "barrier": {"at_25_C_kJ_per_mol": {"ωB97M-V": 79.4, "PBE0-D3(BJ)": 73.2, "r²SCAN-D4": 55.8, "LC-ωPBE-D3(BJ)": 94.4, "ωB97M-V in C-PCM": 95.6}, "range_over_the_methods_kJ_per_mol": 39.8, "that_range_as_percent_of_ωB97M-V's_barrier": 50, "by_ωB97M-V_it_runs": "from the separate reactants to saddle 2", "its_parts_by_ωB97M-V_kJ_per_mol": {"energy_in_a_vacuum": 41.3, "the_continuum": -27.0, "zero_point_energy": 1.7, "thermal_enthalpy": -3.5, "minus_T_times_entropy": 66.9}, "the_same_rise_by_the_structures'_B3LYP-D4_kJ_per_mol": 73.4}, "rates": [{"celsius": 25, "barrier_by_ωB97M-V_kJ_per_mol": 79.4, "log10_of_the_rate_per_second_with_1_mol_per_L_of_etchant": {"ωB97M-V": -1.1, "PBE0-D3(BJ)": 0.0, "r²SCAN-D4": 3.0, "LC-ωPBE-D3(BJ)": -3.8, "ωB97M-V in C-PCM": -4.0}, "log10_of_the_dilute_rate_constant_from_the_separate_reactants_by_ωB97M-V_L_per_mol_s": -1.1}, {"celsius": 80, "barrier_by_ωB97M-V_kJ_per_mol": 91.4, "log10_of_the_rate_per_second_with_1_mol_per_L_of_etchant": {"ωB97M-V": -0.7, "PBE0-D3(BJ)": 0.3, "r²SCAN-D4": 2.9, "LC-ωPBE-D3(BJ)": -2.9, "ωB97M-V in C-PCM": -3.0}}], "net_reaction": {"about": "That bond's reaction with the neutral reagent, between separate molecules in the continuum with no explicit water, each at 1 mol/L but for water, which is pure. The path's own products may differ from these, as by taking up water. Against eight measured equilibria, ωB97M-V's net reactions are 28 kJ/mol (109%) too favourable for the four in which HF replaces a borate's OH, and 6 (47%) off on average for the rest.", "smiles": "CC(=O)OO + [SiH3]O[Si]([GeH3])([GeH3])O[SiH3] >> CC(=O)O + [SiH3]O[Si]([GeH3])(O[SiH3])[O][GeH3]", "free_energy_at_25_C_kJ_per_mol": {"ωB97M-V": -476.6, "PBE0-D3(BJ)": -452.0, "r²SCAN-D4": -457.3, "LC-ωPBE-D3(BJ)": -471.2, "CCSD(T)": -478.7, "ωB97M-V in C-PCM": -471.4}, "energy_without_thermal_terms_by_ωB97M-V_kJ_per_mol": -484.9}, "other_saddles_or_held_points": {"about": "These are the structures' own B3LYP-D4 energies, with no thermal terms, above the reactants' complex. None is on the paths above.", "list": [{"between": ["the reactants' complex", "the products' complex"], "is_a_saddle": true, "energy_kJ_per_mol": 66.4, "changing_bonds_ang": ["Si–Ge 2.49", "Si–O 1.80", "Ge–O 2.65", "O–O 1.62", "O–H 1.54", "O–H 1.03"]}]}, "starts_in_the_search": 7659, "series": ["Si–GeH₃, with GeH₃ or OSiH₃ on the centre, in which what changes is the number of OSiH₃ groups on the centre", "Si(OSiH₃)₂(GeH₃)–GeH₃ with each etchant"], "structures_ang": {"the separate cluster": ["Si -0.542 -0.735 2.701", "O -0.265 -0.852 1.081", "Si 0.354 -0.154 -0.276", "Ge 0.014 -1.708 -2.064", "Ge 2.636 0.463 0.093", "O -0.474 1.237 -0.580", "Si -1.957 1.909 -0.843", "H -0.827 -2.094 3.216", "H 0.654 -0.180 3.380", "H -1.705 0.151 2.946", "H -1.479 -2.077 -2.194", "H 0.810 -3.005 -1.810", "H 0.483 -1.113 -3.408", "H 2.746 1.487 1.244", "H 3.237 1.099 -1.177", "H 3.487 -0.770 0.461", "H -2.732 1.923 0.420", "H -1.749 3.294 -1.323", "H -2.692 1.125 -1.865"], "the reactants' complex": ["Si -0.914 -2.083 2.309", "O -0.095 -0.792 1.661", "Si -0.183 0.856 1.512", "Ge -2.284 1.644 2.364", "O -0.078 1.175 -0.098", "Si -0.162 2.360 -1.244", "Ge 1.729 1.775 2.616", "O 0.478 -2.684 -1.748", "O -0.792 -2.313 -1.208", "C -1.342 -1.245 -1.825", "C -2.693 -0.943 -1.254", "O -0.796 -0.629 -2.719", "O 2.078 -1.814 0.105", "O 1.887 -0.419 -3.520", "O 3.198 0.272 -1.217", "H -0.743 -2.081 3.780", "H -2.353 -1.976 1.978", "H -0.331 -3.312 1.732", "H -2.570 1.026 3.748", "H -2.238 3.178 2.517", "H -3.447 1.284 1.417", "H 0.803 2.062 -2.320", "H -1.538 2.417 -1.791", "H 0.170 3.665 -0.623", "H 1.630 1.564 4.141", "H 3.020 1.095 2.114", "H 1.839 3.289 2.345", "H 0.967 -0.593 -3.221", "H -3.025 -1.713 -0.549", "H -3.408 -0.848 -2.083", "H -2.639 0.027 -0.737", "H 1.440 -1.431 0.737", "H 1.118 -2.354 -1.023", "H 1.807 0.327 -4.134", "H 4.151 0.174 -1.363", "H 2.779 0.075 -2.093", "H 2.534 -1.036 -0.308"], "saddle 1": ["Si -3.278 -2.655 -0.421", "O -1.815 -2.631 0.318", "Si -0.591 -1.453 0.543", "Ge 1.233 -2.862 -0.102", "O -1.155 -0.330 -0.576", "Si -0.834 0.221 -2.099", "Ge -1.121 -1.007 2.837", "O 0.965 0.064 0.968", "O 1.633 0.332 -0.277", "C 2.903 0.752 -0.138", "C 3.512 1.030 -1.480", "O 3.449 0.901 0.937", "O 0.066 2.290 1.430", "O 1.135 3.775 -0.465", "O -2.445 1.783 0.835", "H -3.925 -3.956 -0.121", "H -4.154 -1.560 0.072", "H -3.142 -2.518 -1.894", "H 2.644 -2.351 0.253", "H 1.057 -4.237 0.587", "H 1.203 -3.135 -1.625", "H -2.099 0.169 -2.871", "H 0.181 -0.628 -2.762", "H -0.373 1.627 -2.048", "H -2.626 -0.665 2.949", "H -0.898 -2.298 3.660", "H -0.335 0.122 3.535", "H 0.475 1.266 1.256", "H 3.643 2.120 -1.574", "H 4.506 0.561 -1.523", "H 2.883 0.667 -2.302", "H -0.922 2.207 1.248", "H 0.458 2.879 0.711", "H -2.949 1.468 1.602", "H 0.831 3.427 -1.320", "H -2.212 0.972 0.338", "H 2.098 3.651 -0.481"], "intermediate 1": ["Si -3.319 -2.418 -0.194", "O -1.826 -2.479 0.470", "Si -0.494 -1.354 0.535", "Ge 1.032 -2.938 -0.419", "O -1.219 -0.232 -0.515", "Si -1.029 0.343 -2.048", "Ge -0.820 -1.071 2.906", "O 0.958 -0.085 0.837", "O 1.578 0.265 -0.428", "C 2.885 0.560 -0.320", "C 3.445 0.943 -1.659", "O 3.497 0.539 0.728", "O 0.217 2.262 1.506", "O -2.290 1.865 1.052", "O 1.231 3.697 -0.389", "H -4.032 -3.675 0.151", "H -4.116 -1.273 0.323", "H -3.264 -2.307 -1.676", "H 2.517 -2.517 -0.505", "H 0.993 -4.245 0.413", "H 0.592 -3.341 -1.849", "H -2.368 0.384 -2.686", "H -0.138 -0.541 -2.834", "H -0.482 1.720 -2.026", "H -2.288 -0.641 3.158", "H -0.646 -2.438 3.610", "H 0.077 -0.064 3.662", "H 0.542 1.301 1.307", "H 3.641 2.028 -1.646", "H 4.402 0.423 -1.805", "H 2.753 0.710 -2.477", "H -0.797 2.214 1.380", "H 0.604 2.849 0.765", "H 2.186 3.529 -0.452", "H -2.760 1.552 1.842", "H 0.869 3.376 -1.231", "H -2.130 1.060 0.514"], "saddle 2": ["Si -0.407 -3.153 -1.844", "O -1.024 -1.918 -0.965", "Si -0.577 -0.624 -0.002", "Ge -0.619 1.407 -1.298", "O -2.204 -0.383 0.641", "Si -3.577 -1.263 0.401", "Ge 0.098 -1.198 2.315", "O 1.174 -0.862 -0.038", "O 1.820 -0.729 -1.493", "C 2.813 0.136 -1.519", "C 3.400 0.278 -2.899", "O 3.207 0.780 -0.551", "O 2.103 1.737 1.749", "O -0.046 3.029 1.866", "O -2.235 1.855 2.125", "H -1.473 -4.174 -1.997", "H 0.004 -2.688 -3.192", "H 0.760 -3.776 -1.171", "H 0.681 2.246 -1.274", "H -0.877 1.080 -2.794", "H -1.758 2.371 -0.887", "H -4.020 -1.222 -1.015", "H -4.634 -0.650 1.244", "H -3.407 -2.679 0.811", "H -0.356 -0.079 3.285", "H -0.740 -2.454 2.677", "H 1.561 -1.525 2.697", "H 2.206 1.084 2.458", "H 3.149 -0.573 -3.544", "H 2.984 1.198 -3.342", "H 4.490 0.396 -2.818", "H 0.808 2.425 1.786", "H 2.376 1.279 0.915", "H -2.275 1.009 1.600", "H -0.950 2.481 1.963", "H -2.346 1.591 3.052", "H -0.108 3.569 1.058"], "the products' complex": ["Si -1.468 1.340 -2.064", "O -1.358 0.584 -0.588", "Si -1.058 -0.916 0.027", "Ge -2.896 -2.355 -0.441", "O 0.299 -1.461 -0.696", "Si 1.383 -2.701 -0.793", "Ge -1.807 -0.642 3.129", "O -0.768 -0.764 1.621", "O 3.047 0.243 -0.222", "C 2.534 0.909 -1.122", "C 2.764 0.629 -2.579", "O 1.719 1.918 -0.896", "O -1.524 2.519 1.531", "O 1.231 2.496 1.583", "O 1.893 -0.087 2.295", "H -1.246 2.784 -1.843", "H -0.465 0.787 -3.000", "H -2.828 1.119 -2.611", "H -4.186 -1.834 0.222", "H -3.133 -2.434 -1.963", "H -2.625 -3.780 0.081", "H 0.649 -3.972 -1.010", "H 2.163 -2.798 0.462", "H 2.280 -2.443 -1.938", "H -3.169 -0.100 2.680", "H -1.886 -2.070 3.683", "H -1.029 0.316 4.033", "H -1.593 1.863 0.810", "H 3.621 -0.041 -2.713", "H 1.859 0.145 -2.981", "H 2.911 1.567 -3.133", "H 0.246 2.565 1.624", "H -1.904 3.333 1.166", "H 0.997 -0.424 2.084", "H 1.559 2.102 0.099", "H 2.344 -0.041 1.424", "H 1.445 1.645 2.036"]}, "run_times": ["search by a learned potential (OrbMol-v2) plus a model of solvation (37 atoms): 1,353 s on 32 vCPUs (AMD EPYC).", "convergence of saddles, with the descents to their ends, by B3LYP-D4 in C-PCM water, in PySCF, 3 runs (37 atoms): 2,041 to 2,660 s each on 16 vCPUs (AMD EPYC, Intel Xeon).", "relaxation of the lowest candidates by B3LYP-D4 in C-PCM water, in PySCF, 3 runs (37 atoms): 1,014 to 1,943 s each on 16 vCPUs (AMD EPYC, Intel Xeon).", "vibrations by B3LYP-D4 in C-PCM water, in PySCF, 10 runs (37 atoms): 922 to 1,969 s each on 32 vCPUs (AMD EPYC, Intel Xeon).", "def2-TZVPD single points in PySCF, in four functionals in SMD water, and in ωB97M-V also in C-PCM and a vacuum, 6 runs (37 atoms): 753 to 1,269 s each on 16 vCPUs (AMD EPYC, Intel Xeon).", "search by a learned potential (OrbMol-v2) plus a model of solvation, 3 runs (18 to 20 atoms): 178 to 634 s each on 16 vCPUs (AMD EPYC).", "relaxation of the lowest candidates by B3LYP-D4 in C-PCM water, in PySCF, 2 runs (19 to 20 atoms): 255 to 553 s each on 8 vCPUs (AMD EPYC, Intel Xeon).", "vibrations by B3LYP-D4 in C-PCM water, in PySCF, 3 runs (18 to 20 atoms): 214 to 673 s each on 16 vCPUs (AMD EPYC, Intel Xeon).", "relaxation of the lowest candidates by B3LYP-D4 in C-PCM water, in PySCF, 3 runs (8 to 18 atoms): 30 to 246 s each on 4 vCPUs (AMD EPYC).", "search by a learned potential (OrbMol-v2) plus a model of solvation, 2 runs (8 to 9 atoms): 22 to 279 s each on 4 vCPUs (AMD EPYC).", "vibrations by B3LYP-D4 in C-PCM water, in PySCF, 2 runs (8 to 9 atoms): 50 to 58 s each on 4 vCPUs (AMD EPYC).", "def2-TZVPD single points in PySCF, in four functionals in SMD water, and in ωB97M-V also in C-PCM and a vacuum, 5 runs (8 to 20 atoms): 44 to 488 s each on 4 vCPUs (AMD EPYC)."]}